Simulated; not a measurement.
{"fragment": "CuI", "formula": "CuI", "covered_by": "Al*, 16 in the cell, or 10.9 a nm²", "face": "θ-CuAl₂(001)", "about": "Part of a network of reactions for the thermal atomic layer deposition of CuAl2 on itself. The slab was cut from the crystal at rev-vdW-DF2's lattice (a = 6.044, c = 4.870 Å), and is 7.1 Å thick, with its lowest 55% of atoms held and Al outermost. In rev-vdW-DF2 it had the lowest surface energy of 29 endings of 9 low-index faces that aren't polar, each in its smallest cell, at chemical potentials midway between those of the film's equilibria with its two neighbouring solids. In rev-vdW-DF2's tests of this slab with Cl, CO and an adatom, a finer k-mesh than the energies' moved an energy of adsorption by up to 0.07 eV (5.8%), a wider cell (where the site was the same) by 0.02 eV (1.8%), and more held layers by 0.10 eV (8.0%), where the percentages are of those energies' mean size. The film is taken to be this form of the crystal, though it may grow in another, or be amorphous.", "method": "Plane-wave PAW DFT in our DFT code. rev-vdW-DF2 made the structures and vibrations, from starts that learned potentials proposed, and r²SCAN+rVV10, optB88-vdW and RPBE are single points on those structures. optB88-vdW is close kin to rev-vdW-DF2, so their agreement shows little. RPBE has no dispersion, so it binds large fragments too weakly, to the slab and to each other. A star marks what is adsorbed. Energies are electronic, with no zero-point energy unless they say so. PET-MAD ran with D3 dispersion. The slab is Al64Cu24, with its lowest 48 atoms held, in a cell of 1.46 nm² by 25 Å, with a dipole correction. Its k-mesh is 3×3 for structures and 3×3 for energies, which are extrapolated from a Gaussian smearing of 0.2 eV. Each energy had a search for lower electronic states. rev-vdW-DF2's also tested for a magnet, and the other methods have spin only where it found one. In a bond or a structure the slab's atoms are marked (s) and the layer's (l), and z is from the slab's highest atom under the layer alone. Atoms count as bonded within 1.22 times the sum of their covalent radii plus 0.1 Å, and hollows of different stacking aren't told apart. Wavenumbers are with the slab held still, so by the reduced mass the stretch of a bond to one of its atoms is too low, by up to about half where that atom is much the lighter. The layer is held still too, so the stretch of a heavy atom's bond to one of its light atoms can be several times too low. The layer serves as the surface. Its atoms stay near their places in the lowest arrangement found in which all touch the slab, and none of the slab's moves by over about 1.8 Å. Each energy is taken against that layer alone. Whatever the equation names is added to the whole layer. Whether such a layer would form, or last at a process's temperature, isn't tested here.", "the_layer_alone_in_rev-vdW-DF2": {"copies_by_their_bonds": {"Al to 4 Al and 1 Cu": 8, "Al to 2 Al": 4, "Al to 1 Al": 2, "Al to 3 Al": 2}, "contacts_of_bonding_length_between_copies": {"Al–Al": 25}}, "known_errors": ["Against 9 binding energies of H, O and small molecules on Ru, Rh and Ir, derived from measurements, the mean absolute error was 0.33 eV (29% of the mean size) in rev-vdW-DF2, 0.49 (43%) in r²SCAN+rVV10, 0.33 (29%) in optB88-vdW and 0.29 (25%) in RPBE. In rev-vdW-DF2, all of them were too strong. RPBE's error is mostly that of NH₃ and two alkanes, which it binds too weakly or not at all. In rev-vdW-DF2, 7 differences between them of over 0.2 eV (0.61 on average) were 25% off, and 100% had the right sign. So rev-vdW-DF2 missed our pass mark (0.2 eV and 25%, with differences under 50% off and 85% right in sign). Trends between faces are barely tested. No measured case had a halogen, a precursor or a large ligand, or was on Mo or a compound.", "In all 26 whole reactions that were checked against tabulated enthalpies (of metal halides, carbonyls and RuO₄), all four methods put the way from the gaseous precursor to the film too far uphill, by a mean 1.6 to 1.9 eV a molecule (47% to 57% of the mean size). Their spread doesn't show this error, and how it's shared among the steps is unknown.", "That check is of clean faces. Among spectators only two values were checked, water's binding among O on Ru and CO's barrier to burning among O on Rh (with 0.44 of a layer, against the measured 0.5), and the mean absolute error was 0.18 eV (20% of the mean size) in rev-vdW-DF2, 0.33 (37%) in r²SCAN+rVV10, 0.18 (21%) in optB88-vdW and 0.27 (30%) in RPBE. These are too few for a pass.", "A lower arrangement may exist. A fragment that is no step's reactant has seldom had such a start.", "Of 161 random states and tops on covered faces, a search twice as long from another seed found one lower by over 0.1 eV for 29 (18%), by 1.12 eV at most, and only a higher one for 25. It found one for 1 of the 2 that had none.", "In 14 random cases with no spin in the narrower cells, VASP's r²SCAN+rVV10 gave the saddles' heights over their two ends within 0.008 eV of this program's on average (1.0% of their mean size), and 0.04 eV at worst."], "search": "The learned potential PET-MAD relaxed 40 starts, and then 16 changes to the lowest. The starts brought the free molecule down onto the layer, and as that could bond its centre to the surface, 24 more were docked. Another learned potential relaxed the lowest again, with more starts. DFT relaxed 5 of the proposed structures.", "reaction": "CuI(g) → CuI*", "its_energy_eV": {"covered": {"rev-vdW-DF2": -3.6, "r²SCAN+rVV10": -4.13, "optB88-vdW": -3.58, "RPBE": -2.98, "range": "1.15 eV, 32% of their mean size (0.55 eV without RPBE)", "signs": "agree"}, "clean": {"rev-vdW-DF2": -3.19, "r²SCAN+rVV10": -3.51, "optB88-vdW": -3.18, "RPBE": -2.55}}, "rise_from_the_clean_face_eV": {"rev-vdW-DF2": -0.41, "r²SCAN+rVV10": -0.62, "optB88-vdW": -0.39, "RPBE": -0.43, "range": "0.23 eV, 50% of their mean size (0.23 eV without RPBE)", "signs": "agree"}, "in_rev-vdW-DF2": {"bonded": "Cu to 6 Al; I to 1 Al", "bonded_on_the_clean_face": "Cu to 4 Al and 1 Cu; I to 1 Al", "bonds_to_the_slab_Å": {"Cu1–Al(l)": [2.46, 2.46, 2.5, 2.51, 2.56], "Cu1–Al(s)": [2.66], "I2–Al(l)": [2.65]}, "own_bonds_Å": {"Cu1–I2": 2.94}, "bader_charge_e": -1.9, "bader_charges_e": {"Cu1": -1.29, "I2": -0.6}, "work_function_eV": {"the_layer_alone": 4.33, "with_it": 4.58}, "structure_Å": "Cu1 0.00 0.00 2.49; I2 1.27 -0.45 5.09; Al(s) 0.30 0.46 -0.12; Al(l) 1.20 2.08 1.98; Al(l) -1.90 -1.50 2.05; Al(l) 1.02 -1.99 1.37; Al(l) 2.53 -0.22 2.77; Al(l) -1.71 1.55 1.51"}, "doubts": ["Some of these results are doubtful; see the notes after them."], "notes_on_the_results": {"doubts": ["In rev-vdW-DF2 1 of 5 starts of CuI* didn't stay as they were. The lowest of those became Cu* + I*, 0.33 eV below the given state, which may be short-lived.", "On PET-MAD 8 of 40 starts of CuI* broke up, so it may split as it lands. Its state is only the lowest that stayed whole."]}, "run_times": ["a search for a fragment's layers with the learned potential PET-MAD (116 atoms): 3,541 s on 16 vCPUs (AMD EPYC).", "anneals by molecular dynamics, and relaxations with a learned potential, and not DFT (104 atoms): 121 s on one shared H100.", "relaxations with a learned potential, and not DFT, 2 runs (104 to 106 atoms): 1 to 10 s each on one shared H100.", "rev-vdW-DF2 relaxation of a slab in our DFT code, 5 runs (104 atoms): 73 to 84 s each on 16 vCPUs (AMD EPYC).", "rev-vdW-DF2 single point on a slab in our DFT code, with a search for lower electronic states, 4 runs (104 to 106 atoms): 37 to 941 s each on 16 vCPUs (AMD EPYC, Intel Xeon).", "a search for a fragment's poses with the learned potential PET-MAD (106 atoms): 463 s on 16 vCPUs (Intel Xeon).", "rev-vdW-DF2 relaxation of a slab in our DFT code, 5 runs (106 atoms): 165 to 338 s each on 32 vCPUs (Intel Xeon).", "r²SCAN+rVV10 single point on a slab in our DFT code, with a search for lower electronic states, 2 runs (104 to 106 atoms): 150 to 173 s each on 16 vCPUs (AMD EPYC, Intel Xeon).", "optB88-vdW single point on a slab in our DFT code, with a search for lower electronic states, 2 runs (104 to 106 atoms): 52 to 57 s each on 16 vCPUs (AMD EPYC).", "RPBE single point on a slab in our DFT code, with a search for lower electronic states, 2 runs (104 to 106 atoms): 44 to 133 s each on 16 vCPUs (AMD EPYC, Intel Xeon).", "rev-vdW-DF2 force constants of an adsorbate by finite differences in our DFT code (106 atoms): 510 s on 16 vCPUs (AMD EPYC)."]}